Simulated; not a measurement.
{"formula": "NiIr4", "space_group": "I4/m", "property": "Mössbauer parameters", "of": {"nucleus": "193Ir"}, "method": {"name": "r²SCAN", "program": "dft", "known_error": "These runs use the DFT code's usual PAW data, as the ground state did."}, "notes": ["The hyperfine field rests on the calculated magnetic order, leaves out its orbital and dipolar parts, which can be as large, and isn't given as a value. It has hardly been tested at this nucleus, and may be several times off.", "Spin–orbit coupling is left out, which can move the gradients at and beside Ir. In our tests it moved some heavy elements' by next to nothing, and Bi's in Bi₂Se₃ by over half.", "The gradients are those of the magnetic state, whose order, uneven filling of the orbitals or slight distortion can give a site a gradient or an asymmetry that the structure's symmetry forbids.", "Where the asymmetry is near 1, the signs and Vzz's axis say little.", "The line was fitted to shifts from −2.26 to +0.26 mm/s, so one outside that range may be further off.", "The remaining notes are on the crystal's structure and ground state.", "r²SCAN can give a metal moments that are too large, or that the real one lacks, and can choose the wrong order."], "structure": {"cell": {"a": 5.993, "c": 3.783}, "sites": [["Ni", "2a", 0, 0, 0], ["Ir", "8h", 0.2016, 0.3983, 0]], "relaxed_in": "r²SCAN", "starting_structure": "a calculated one from the Alexandria database"}, "values": {"sites": {"Ir": {"isomer_shift_mm_per_s": 0.3, "quadrupole_splitting_mm_per_s": -0.78, "Vzz_1e21_V_per_m2": -4.42, "asymmetry": 0.95, "Vzz_axis": "at right angles to c", "contact_hyperfine_field_T": null}}}, "ground_state": {"method": "r²SCAN", "program": "dft", "energy_above_hull_meV_per_atom": 17, "magnetic_order": "ferromagnetic"}, "notes_on_the_results": {"notes": ["The parameters are for atoms at rest. Velocities are for the γ ray of 73 keV. The splitting has the sign of eQVzz, for the ground level's tabulated quadrupole moment Q of +751 mb (Stone, IAEA, INDC(NDS)-0833, 2021).", "At Ir the calculation gives a contact hyperfine field of −8.2 T, counted as positive along the crystal's net spin moment.", "By Löwdin's projections in the DFT code, Ir's d orbitals hold 7.88 electrons, and dxy + dx²−y² − (dxz + dyz)/2 − dz² is +0.03, with z along the axis of Vzz. These counts move charge from anions to cations, so they compare only between sites with like neighbours, and to about 0.03 electron. A positive imbalance makes Vzz more positive, but uneven p orbitals, which aren't counted, often outweigh it.", "The isomer shift is against Ir metal, from the density at the nucleus by a straight line that is fitted to the measured shifts of 7 sites. So few sites make the known error itself unsure, and five of them are complex ions, which we calculated in salts of our own choice."]}, "run_times": {"this_property": ["r²SCAN single point with electric field gradients (5 atoms, 6,000 k-points, spin-polarised): 89 s on 16 vCPUs (Intel Xeon).", "r²SCAN single point with electric field gradients on a coarser k-mesh as a check (5 atoms, 2,916 k-points, spin-polarised): 93 s on 4 vCPUs (Intel Xeon).", "r²SCAN single point (5 atoms, 1,440 k-points, spin-polarised): 84 s on 4 vCPUs (AMD EPYC).", "Together these used 36 vCPU-minutes."]}}